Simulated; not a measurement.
{"fragment": "Al(CH3CH(CH2)CH3)3", "formula": "AlC12H27", "covered_by": "Cl*, 6 in the cell, or 3.7 a nm²", "abbreviations": {"CH3CH(CH2)CH3": "isobutyl, C4H9"}, "face": "RuAl(100)", "about": "Part of a network of reactions for the thermal atomic layer deposition of RuAl on itself. The slab was cut from the crystal at rev-vdW-DF2's lattice (a = 2.993 Å), and is 8.8 Å thick, with its lowest 57% of atoms held and Al outermost. In rev-vdW-DF2 it had the lowest surface energy of 8 endings of 5 low-index faces that aren't polar, each in its smallest cell, at chemical potentials midway between those of the film's equilibria with its two neighbouring solids. In rev-vdW-DF2's tests of this slab with Cl, CO and an adatom, a finer k-mesh than the energies' moved an energy of adsorption by up to 0.02 eV (0.9%), a wider cell (where the site was the same) by 0.02 eV (0.9%), and more held layers by 0.02 eV (1.2%), where the percentages are of those energies' mean size.", "method": "Plane-wave PAW DFT in our DFT code. rev-vdW-DF2 made the structures and vibrations, from starts that learned potentials proposed, and r²SCAN+rVV10, optB88-vdW and RPBE are single points on those structures. optB88-vdW is close kin to rev-vdW-DF2, so their agreement shows little. RPBE has no dispersion, so it binds large fragments too weakly, to the slab and to each other. A star marks what is adsorbed. Energies are electronic, with no zero-point energy unless they say so. PET-MAD ran with D3 dispersion. The slab is Al72Ru54, with its lowest 72 atoms held, in a cell of 1.61 nm² by 32.5 Å, with a dipole correction. Its k-mesh is 2×2 shifted for structures and 3×3 for energies, which are extrapolated from a Gaussian smearing of 0.2 eV. Each energy had a search for lower electronic states. rev-vdW-DF2's also tested for a magnet, and the other methods have spin only where it found one. In a bond or a structure the slab's atoms are marked (s) and the layer's (l), and z is from the slab's highest atom under the layer alone. Atoms count as bonded within 1.22 times the sum of their covalent radii plus 0.1 Å, and hollows of different stacking aren't told apart. Wavenumbers are with the slab held still, so by the reduced mass the stretch of a bond to one of its atoms is too low, by up to about half where that atom is much the lighter. The layer is held still too, so the stretch of a heavy atom's bond to one of its light atoms can be several times too low. The layer's copies are spectators, and whatever the equation names is added to them. Every structure has that same count, which stay whole on the slab but are arranged anew, and its energy is taken against the layer alone, as its own search arranged it, which needn't be the lowest way. What is added can squeeze the spectators into the rest of a small cell, which can cost more than on a wide face at this coverage. Only a metal atom that is added, bare or in a complex, may bond to spectators, and not if one of its ligands is their like. Any other bond to one counts as another species, and so as another step. Whether such a layer would form, or last at a process's temperature, isn't tested here.", "the_layer_alone_in_rev-vdW-DF2": {"copies_by_their_bonds": {"Cl to 1 Al": 4, "Cl to 2 Al": 2}}, "known_errors": ["Against 9 binding energies of H, O and small molecules on Ru, Rh and Ir, derived from measurements, the mean absolute error was 0.33 eV (29% of the mean size) in rev-vdW-DF2, 0.49 (43%) in r²SCAN+rVV10, 0.33 (29%) in optB88-vdW and 0.29 (25%) in RPBE. In rev-vdW-DF2, all of them were too strong. RPBE's error is mostly that of NH₃ and two alkanes, which it binds too weakly or not at all. In rev-vdW-DF2, 7 differences between them of over 0.2 eV (0.61 on average) were 25% off, and 100% had the right sign. So rev-vdW-DF2 missed our pass mark (0.2 eV and 25%, with differences under 50% off and 85% right in sign). Trends between faces are barely tested. No measured case had a halogen, a precursor or a large ligand, or was on Mo or a compound.", "In all 26 whole reactions that were checked against tabulated enthalpies (of metal halides, carbonyls and RuO₄), all four methods put the way from the gaseous precursor to the film too far uphill, by a mean 1.6 to 1.9 eV a molecule (47% to 57% of the mean size). Their spread doesn't show this error, and how it's shared among the steps is unknown.", "That check is of clean faces. Among spectators only two values were checked, water's binding among O on Ru and CO's barrier to burning among O on Rh (with 0.44 of a layer, against the measured 0.5), and the mean absolute error was 0.18 eV (20% of the mean size) in rev-vdW-DF2, 0.33 (37%) in r²SCAN+rVV10, 0.18 (21%) in optB88-vdW and 0.27 (30%) in RPBE. These are too few for a pass.", "A lower arrangement may exist. A fragment that is no step's reactant has seldom had such a start.", "Of 161 random states and tops on covered faces, a search twice as long from another seed found one lower by over 0.1 eV for 29 (18%), by 1.12 eV at most, and only a higher one for 25. It found one for 1 of the 2 that had none.", "In 14 random cases with no spin in the narrower cells, VASP's r²SCAN+rVV10 gave the saddles' heights over their two ends within 0.008 eV of this program's on average (1.0% of their mean size), and 0.04 eV at worst."], "search": "The learned potential PET-MAD relaxed 56 starts, and then 48 changes to the lowest. The starts brought the free molecule down onto the layer or into a hole in it, or took its poses from the clean face, so a lower form may lie behind a barrier. One more had DFT's state on the clean face, held while the spectators settled. Another learned potential relaxed the lowest again. DFT relaxed 6 of the proposed structures.", "reaction": "Al(CH3CH(CH2)CH3)3(g) → Al(CH3CH(CH2)CH3)3*", "its_energy_eV": {"covered": {"rev-vdW-DF2": -2.02, "r²SCAN+rVV10": -2.27, "optB88-vdW": -2.2, "RPBE": 0.77, "range": "3.04 eV, 167% of their mean size (0.25 eV without RPBE)", "signs": "differ, but only by RPBE's"}, "clean": {"rev-vdW-DF2": -1.69, "r²SCAN+rVV10": -1.83, "optB88-vdW": -1.78, "RPBE": 0.21}}, "rise_from_the_clean_face_eV": {"rev-vdW-DF2": -0.33, "r²SCAN+rVV10": -0.45, "optB88-vdW": -0.42, "RPBE": 0.57, "range": "1.02 eV, 231% of their mean size (0.12 eV without RPBE)", "signs": "differ, but only by RPBE's"}, "entrance": "PET-MAD pressed the molecule through the layer onto the slab and lifted it off in several ways, and DFT relaxed only the highest point of the lowest one or two, with the height of its centre held and springs that keep its bonds from stretching far, which can raise it. A point whose layer then moved by over 0.8 Å is passed over, so the easiest way in may be lower. It lay 2.2 Å from the slab, and at -0.81 eV against the free molecule in rev-vdW-DF2. So no clear barrier over the gas was seen, but the potential may hide one further in. The layer moved by up to 0.3 Å in that relaxation, so a point further in may lie higher.", "in_rev-vdW-DF2": {"bonded": "Al to 4 Al and 1 Ru; C to 1 Al (×2); H to 1 Al", "bonded_on_the_clean_face": "Al to 4 Al and 1 Ru; C to 1 Al (×2); H to 1 Al", "bonds_to_the_slab_Å": {"Al1–Al(s)": [2.6, 2.72, 2.93, 3.06], "Al1–Ru(s)": [2.77], "C2–Al(s)": [2.18], "C15–Al(s)": [2.42], "H17–Al(s)": [1.97]}, "own_bonds_Å": {"Al1–C2": 2.21, "C2–C5": 1.55, "C5–C7": 1.52, "C5–C11": 1.53, "Al1–C15": 2.07, "C15–C18": 1.56, "C18–C20": 1.53, "C18–C24": 1.53, "Al1–C28": 2.01, "C28–C31": 1.54, "C31–C33": 1.53, "C31–C37": 1.53}, "bader_charge_e": -0.34, "bader_charges_e": {"Al1": 2.07, "C2": -0.89, "C5": 0.08, "C7": 0.01, "C11": 0.02, "C15": -0.79, "C18": 0.07, "C20": 0.02, "C24": 0.02, "C28": -0.67, "C31": 0.07, "C33": 0.01, "C37": 0.03}, "work_function_eV": {"the_layer_alone": 5.38, "with_it": 4.7}, "wavenumbers_cm-1": "38 57 68 79 86 92 106 112 118 127 136 140 151 184 204 217 220 223 247 253 256 273 285 290 311 320 357 371 383 394 410 413 430 524 535 560 573 601 631 791 805 812 876 882 902 913 917 933 935 939 950 985 993 1015 1045 1059 1076 1135 1137 1139 1163 1165 1165 1170 1212 1233 1239 1255 1263 1280 1306 1325 1335 1340 1353 1361 1365 1369 1373 1378 1381 1407 1420 1425 1427 1428 1435 1436 1440 1445 1446 1450 1453 2631 2671 2697 2769 2878 2883 2889 2899 2913 2917 2927 2929 2931 2941 2953 2962 2971 2988 2998 2999 3000 3009 3010 3010 3017 3034 3042", "to_the_nearest_spectators_Å": ["H3–Cl(l) 2.46", "H12–Cl(l) 2.84", "H21–Cl(l) 2.85"], "structure_Å": "Al1 0.00 0.00 1.58; C2 0.34 2.11 2.14; H3 -0.51 2.82 2.14; H4 0.06 1.52 3.04; C5 1.58 2.92 2.61; H6 1.79 3.71 1.83; C7 2.87 2.12 2.82; H8 2.78 1.45 3.70; H9 3.72 2.80 3.01; H10 3.12 1.48 1.96; C11 1.25 3.70 3.88; H12 0.34 4.31 3.75; H13 2.08 4.37 4.16; H14 1.08 3.00 4.71; C15 -1.91 -0.32 2.31; H16 -1.83 -1.35 2.70; H17 -2.86 -0.43 1.73; C18 -2.32 0.66 3.46; H19 -2.11 1.69 3.15; C20 -3.83 0.58 3.73; H21 -4.41 0.88 2.84; H22 -4.11 1.26 4.55; H23 -4.13 -0.44 4.00; C24 -1.55 0.35 4.74; H25 -0.45 0.35 4.61; H26 -1.82 -0.64 5.13; H27 -1.79 1.10 5.52; C28 1.46 -0.94 2.60; H29 1.55 -0.43 3.57; H30 2.46 -0.75 2.13; C31 1.35 -2.46 2.86; H32 0.91 -2.97 1.96; C33 2.73 -3.08 3.10; H34 2.67 -4.17 3.24; H35 3.42 -2.89 2.26; H36 3.19 -2.63 3.99; C37 0.43 -2.79 4.03; H38 0.36 -3.87 4.18; H39 -0.59 -2.41 3.89; H40 0.83 -2.34 4.96; Ru(s) 0.06 -0.21 -1.19; Al(s) 0.08 -2.46 -0.25; Al(s) 0.13 2.04 -0.03; Al(s) 2.29 -0.26 -0.23; Al(s) -2.14 -0.22 -0.09; Cl(l) -2.46 4.32 2.11; Cl(l) 0.55 6.57 2.05; Cl(l) -6.77 -0.53 2.10"}, "run_times": ["a search for a fragment's layers with the learned potential PET-MAD (152 atoms): 3,905 s on 16 vCPUs (Intel Xeon).", "anneals by molecular dynamics, and relaxations with a learned potential, and not DFT (132 atoms): 100 s on one shared H100.", "relaxations with a learned potential, and not DFT, 2 runs (132 to 172 atoms): 1 to 2 s each on one shared H100.", "rev-vdW-DF2 relaxation of a slab in our DFT code, 10 runs (132 to 172 atoms): 66 to 1,361 s each on 16 vCPUs (AMD EPYC, Intel Xeon).", "rev-vdW-DF2 single point on a slab in our DFT code, with a search for lower electronic states, 7 runs (132 to 172 atoms): 51 to 724 s each on 16 vCPUs (AMD EPYC, Intel Xeon).", "a search for a fragment's poses with the learned potential PET-MAD (166 atoms): 1,411 s on 16 vCPUs (AMD EPYC).", "a search for a fragment's poses among spectators with the learned potential PET-MAD (172 atoms): 1,694 s on 16 vCPUs (AMD EPYC).", "a search for spectators' places around a held fragment with the learned potential PET-MAD (172 atoms): 212 s on 16 vCPUs (Intel Xeon).", "r²SCAN+rVV10 single point on a slab in our DFT code, with a search for lower electronic states, 4 runs (132 to 172 atoms): 178 to 528 s each on 16 vCPUs (AMD EPYC, Intel Xeon).", "optB88-vdW single point on a slab in our DFT code, with a search for lower electronic states, 4 runs (132 to 172 atoms): 82 to 329 s each on 16 vCPUs (AMD EPYC, Intel Xeon).", "RPBE single point on a slab in our DFT code, with a search for lower electronic states, 4 runs (132 to 172 atoms): 84 to 151 s each on 16 vCPUs (AMD EPYC, Intel Xeon).", "rev-vdW-DF2 force constants of an adsorbate by finite differences in our DFT code, 7 runs (172 atoms): 1,185 to 3,195 s each on 16 vCPUs (AMD EPYC, Intel Xeon).", "rev-vdW-DF2 relaxation with a molecule's height held in our DFT code, with the learned potential PET-MAD choosing the steps, 2 runs (172 atoms): 207 to 432 s each on 16 vCPUs (AMD EPYC)."]}